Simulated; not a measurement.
{"formula": "Gd2Si2O7", "space_group": "P-1", "property": "relaxed structure and formation energy", "method": {"name": "r²SCAN", "program": "dft", "known_error": "On oxides and halides in our tests, it missed measured formation enthalpies by 0.07 eV per atom and volumes by 1% on average."}, "notes": ["A learned potential took the relaxation's first steps, and DFT finished it. No distortion of lower symmetry was looked for, except any that an order of spins or orbitals brings, so the crystal may be unstable against one.", "The hull is built from a list of measured and predicted phases of these elements, in the same method. Most of those were relaxed by a learned potential and then loosely by DFT, which in a few left the potential's cell as it was.", "A label such as Gd1 counts that element's sites, in the structure's order.", "The formation energy is relative to ferromagnetic hcp Gd, diamond Si and O₂ molecules.", "The gap in r²SCAN is typically 20 to 30% too narrow, by our tests.", "r²SCAN can choose the wrong magnetic order, or give one to a crystal that really has none."], "caution": "Some of these results are doubtful; see the notes after them.", "values": {"formation_energy_eV_per_atom": -3.444, "energy_above_hull_meV_per_atom": 0, "cohesive_energy_eV_per_atom": 6.83, "band_gap_eV": 4.38, "gap_is_direct": false, "least_direct_gap_eV": 4.43, "density_g_per_cm3": 5.91, "volume_Å3_per_atom": 12.33, "magnetic_order": "ferrimagnetic", "kind_of_order_is_decided_in_this_method": false, "net_moment_μB_per_formula_unit": 0.0, "dimensions_of_bonding": 3, "is_polar": false, "nearest_neighbours_Å": {"Si–O": 1.59, "Gd–O": 2.22}, "neighbours": {"Gd1": "8 O (7 at 2.29 to 2.46 and 1 at 2.82 Å)", "Gd2": "8 O at 2.28 to 2.76 Å", "Gd3": "9 O (8 at 2.32 to 2.73 and 1 at 3.27 Å) and 1 Si at 3.25 Å", "Gd4": "6 O at 2.22 to 2.42 Å [2 more O at 3.00 to 3.08 Å]", "Si1, Si2, Si3 and Si4": "4 O at 1.59 to 1.72 Å [SiO₄ tetrahedron, angles 100 to 118°]", "O1 and O7": "1 Si at 1.64 to 1.65 Å and 3 Gd at 2.38 to 2.60 Å", "O2": "1 Si at 1.63 Å and 3 Gd (1 at 2.28, 1 at 2.36 and 1 at 2.73 Å)", "O3 and O12": "1 Si at 1.63 Å and 3 Gd at 2.33 to 2.82 Å", "O4, O5, O9, O10, O11 and O14": "1 Si at 1.59 to 1.62 Å and 2 Gd at 2.22 to 2.51 Å", "O6": "1 Si at 1.61 Å and 3 Gd (1 at 2.35, 1 at 2.41 and 1 at 3.27 Å)", "O8": "2 Si at 1.65 and 1.67 Å (129° apart)", "O13": "2 Si at 1.66 and 1.72 Å (121° apart) and 1 Gd at 2.42 Å"}, "shortest_distances_of_other_pairs_Å": {"Si–Si": 2.93, "Gd–Si": 3.08, "Gd–Gd": 3.49}, "lowest_mixture_of_other_formulas": [{"formula": "Gd2SiO5", "space_group": "P2_1/c", "share_of_atoms": 0.727, "formation_energy_eV_per_atom": -3.57, "structure_is_from": "the Materials Project"}, {"formula": "SiO2", "space_group": "P3_221", "share_of_atoms": 0.273, "formation_energy_eV_per_atom": -3.021, "structure_is_from": "the Materials Project"}], "energy_above_that_mixture_meV_per_atom": -24}, "measured": ["Measured at an unlisted temperature: a = 6.661 Å, b = 6.708 Å, c = 12.139 Å, α = 94.28°, β = 90.58° and γ = 91.44° (Zeitschrift für Kristallographie 218, 795, 2003; COD 8103805). The relaxed volume is 0.3% larger. In the measured cell, the relaxed fractional coordinates put every atom within 0.07 Å of its measured place.", "Measured: density 6 g/cm³ (triclinic).", "Measured: density 5820 kg/m³ (293 K).", "Measured: volume 12.29 Å³/atom (diffraction)."], "structure": {"cell": {"a": 6.679, "b": 6.713, "c": 12.136, "alpha": 94.06, "beta": 90.73, "gamma": 91.53}, "sites": [["Gd", "2i", 0.0516, 0.3267, 0.1166], ["Gd", "2i", 0.1181, 0.0874, 0.3598], ["Gd", "2i", 0.3315, 0.8255, 0.1069], ["Gd", "2i", 0.3659, 0.2312, 0.6313], ["Si", "2i", 0.1476, 0.6245, 0.3839], ["Si", "2i", 0.1529, 0.1509, 0.8835], ["Si", "2i", 0.3755, 0.7307, 0.5955], ["Si", "2i", 0.4884, 0.6699, 0.8248], ["O", "2i", 0.0006, 0.6666, 0.0819], ["O", "2i", 0.0025, 0.9905, 0.8149], ["O", "2i", 0.0328, 0.232, 0.5721], ["O", "2i", 0.0772, 0.4192, 0.3164], ["O", "2i", 0.2276, 0.9098, 0.6216], ["O", "2i", 0.2327, 0.0868, 0.0016], ["O", "2i", 0.2894, 0.776, 0.3157], ["O", "2i", 0.2888, 0.5757, 0.493], ["O", "2i", 0.3028, 0.7101, 0.9058], ["O", "2i", 0.3433, 0.2141, 0.8128], ["O", "2i", 0.3587, 0.4867, 0.1276], ["O", "2i", 0.3783, 0.1377, 0.2094], ["O", "2i", 0.3992, 0.58, 0.6968], ["O", "2i", 0.4168, 0.1731, 0.4454]], "relaxed_in": "r²SCAN", "before_relaxation": {"source": "a measured one from the Crystallography Open Database", "space_group": "P-1", "cell": {"a": 6.661, "b": 6.708, "c": 12.139, "alpha": 94.28, "beta": 90.58, "gamma": 91.44}, "sites": [["Gd", "2i", 0.0529, 0.3298, 0.1167], ["Gd", "2i", 0.1163, 0.0913, 0.3603], ["Gd", "2i", 0.3364, 0.8282, 0.1059], ["Gd", "2i", 0.3697, 0.2272, 0.6302], ["Si", "2i", 0.1463, 0.6282, 0.3842], ["Si", "2i", 0.1528, 0.1495, 0.883], ["Si", "2i", 0.3769, 0.729, 0.5947], ["Si", "2i", 0.4877, 0.6657, 0.8238], ["O", "2i", 0.0014, 0.6697, 0.0802], ["O", "2i", 0.0011, 0.9866, 0.817], ["O", "2i", 0.0349, 0.2278, 0.5704], ["O", "2i", 0.0776, 0.4246, 0.3166], ["O", "2i", 0.2291, 0.9062, 0.6211], ["O", "2i", 0.2427, 0.0892, 0.0005], ["O", "2i", 0.2877, 0.7786, 0.315], ["O", "2i", 0.2907, 0.5782, 0.4911], ["O", "2i", 0.3022, 0.7065, 0.9054], ["O", "2i", 0.34, 0.2141, 0.8106], ["O", "2i", 0.3627, 0.4903, 0.1275], ["O", "2i", 0.3775, 0.1422, 0.209], ["O", "2i", 0.4005, 0.578, 0.6944], ["O", "2i", 0.4188, 0.173, 0.4449]]}}, "notes_on_the_results": {"notes": ["Its formula gives only the ratio of its atoms. Judged by their distances, some form Si3O10 and SiO4 groups.", "Another structure of this formula, one from the Materials Project in space group Pnma, lies 2 meV per atom above the crystal, which counts as a tie, and its volume is about 7% larger.", "The relaxed crystal is itself among the listed phases, one from the Materials Project, and the Materials Project or the COD lists a sample in its space group.", "The magnetic order is undecided, since the lowest states are too close to rank with confidence. Its opposed Gd moments are equal, as in an antiferromagnet, and it counts as ferrimagnetic only because no symmetry relates their sites.", "The band gap runs from the top of the valence bands at the zone-boundary point k = (0, 0.5, −0.5) in the spin of the positive moments to the bottom of the conduction bands at the zone-boundary point k = (0, 0.5, 0) in the other. At their nearest, the two edges' k-points lie 0.26 Å⁻¹ apart. The least direct gap within one spin lies at the zone-boundary point k = (0, 0.5, −0.5). Here k is in the reciprocal axes of the conventional cell."]}, "run_times": {"relaxation_and_ground_state": ["The learned potential PET-OMat, first guess at the structure, which DFT may not use (44 atoms): 15 s on 4 vCPUs (AMD EPYC).", "r²SCAN single point, 53 runs (spin-polarised): from 38 s (44 atoms, 18 k-points, light settings) to 10 min (44 atoms, 90 k-points) on 16 vCPUs, summing to 88 min.", "r²SCAN relaxation (44 atoms, 18 k-points, spin-polarised, 9 steps): 4.4 min on 16 vCPUs (AMD EPYC).", "r²SCAN single point with band energies, 2 runs (44 atoms, 90 k-points, spin-polarised): 8.5 min (bands at 59 k-points) and 9.3 min (bands at 82 k-points) on 16 vCPUs.", "Together these used 29 vCPU-hours."]}}